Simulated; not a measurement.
{"formula": "Sr5Mg4Ag", "space_group": "P4/mmm", "property": "orbital make-up of the electronic states", "method": {"name": "r²SCAN, with Löwdin's projections of the states", "program": "our DFT code", "known_error": "In our tests on 61 crystals, our DFT code and VASP agreed within 0.05 eV on a centre and 1 point on a share nine times in ten, but another choice of orbitals often changes a share by 10 to 60% of itself, and typically moves a centre by 0.1 eV, or by 0.3 for an early metal's d and 0.7 for a metal's p."}, "notes": ["Our DFT code projects the states on free atoms' orbitals, made orthogonal by Löwdin's method, and our own script averages over energy, so counts and shares are approximate.", "A shell's centre is the mean energy of the middle 80% of its filled states, over all its element's atoms, and its marks are the means around their 10% and 90% points. Its count includes its share of the bonds, so a formally empty shell has one too.", "Energies are from the Fermi level, and states are counted down to −12 eV. A shell may have gaps between its marks, so its centre is a mean and needn't be a level. Weight in a distant band can pull a mark far out, and the centre too.", "Densities of states are of both spins, and are converged to about 5%, except beside narrow peaks and in dips. Those at the Fermi level are averaged over about 0.1 eV, so beside a steep edge they take in its tail.", "The rest of the states lies in shells that aren't named, such as most elements' outer s, or in no orbital, as between the atoms. Most metals' empty p shells aren't projected on, so their neighbours' counts and shares take in part of that weight.", "The empty d shell of Sr is projected on for the shares, and not for the counts.", "The d shell of Sr is wide enough to take in part of the neighbours' states, so its weight at the Fermi level can be too high."], "structure": {"cell": {"a": 4.087, "c": 21.123}, "sites": [["Sr", "1a", 0, 0, 0], ["Sr", "2g", 0, 0, 0.2057], ["Sr", "2g", 0, 0, 0.4115], ["Mg", "2h", 0.5, 0.5, 0.1031], ["Mg", "2h", 0.5, 0.5, 0.3071], ["Ag", "1d", 0.5, 0.5, 0.5]], "relaxed_in": "r²SCAN", "starting_structure": "a calculated one from the Alexandria database"}, "values": {"filled_shells": {"Ag 4d": {"electrons_per_atom": 9.9, "centre_eV": -4.71, "lower_mark_eV": -4.8, "upper_mark_eV": -4.6}}, "states_at_the_fermi_level_per_eV_per_atom": 0.86, "mean_states_per_eV_per_atom_in_ranges_from_the_fermi_level": {"−1.5 to 0 eV": 0.57, "−0.3 to 0 eV": 0.87, "0 to 0.3 eV": 0.82, "0 to 1.5 eV": 0.66}, "shares_at_the_fermi_level_percent": {"Sr 4d": 61, "the rest": 39}, "states_at_the_fermi_level_per_eV_per_atom_of_its_element": {"Sr 4d": 1.05, "Ag 4d": 0.026}}, "ground_state": {"method": "r²SCAN", "program": "our DFT code", "energy_above_hull_meV_per_atom": 51, "magnetic_order": "none"}, "notes_on_the_results": {"notes": ["Within 1.5 eV of the Fermi level the density of states, per eV and atom and averaged over about 0.1 eV, is highest (0.96) at −0.30 eV. Within 1.5 eV of the Fermi level it is lowest (0.28) at the lower end of that range."]}, "run_times": {"this_property": ["Our DFT code, r²SCAN single point with density of states, 2 runs (10 atoms, 243 k-points, 1,024-point k-mesh for the density of states): 21 to 22 s each on 16 vCPUs (AMD EPYC).", "Of these, the runs added for the analysis of the shells (methods run: r²SCAN) used 5.6 vCPU-minutes.", "Of these, the runs added for the analysis of the Fermi level (methods run: r²SCAN) used 5.9 vCPU-minutes.", "A calculation may also rest on runs that weren't added for it."]}}